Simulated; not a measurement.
{"material": "R-3m Ti₅Al₂C₃(0001) on P6₄22 TaSi₂(0001)", "family": "joints between two conductors", "design": {"substrate": "TaSi2", "film": "Ti5Al2C3", "fit": 1}, "method": "One abrupt interface between two stoichiometric slabs in vacuum, at 0 K, with the film strained to the substrate. Indices are on the axes of each space group's standard setting. Each crystal was relaxed beforehand in r²SCAN+rVV10 in VASP. The learned potential PET-MAD ranked its faces and endings, and with D3 chose the arrangement, and but for magnetic metals and some other magnets set the film's thinning and inner displacements and each slab's far face, which DFT holds as they are. r²SCAN+rVV10 in our DFT code (PAW, 480 eV, dipole correction) relaxed up to 6 Å on each side of the interface, and the same atoms of each slab alone, for up to three pairs of endings. The values are those of the pair with the highest work of separation less the cost of its two cuts, which is the potential's less what the bare slabs gain in DFT.", "check_against_measurements": {"summary": "The works were compared with published values for 30 pairs. The 6 pairs of solid elements, whose values rest on estimated surface energies, were 0.27 J/m² off (root mean square), but the 24 of a metal on a carbide, nitride or boride, mostly measured as liquid drops and then raised by 28% (the median by which the solid metals' calculated surface energies exceed their liquids' measured surface tensions), were 1.3 J/m² too high on average, and their differences hardly beat predicting none (1.15 against 1.26 J/m²). The work functions of 41 faces, nearly all of elements, were 0.31 eV off, and 0.11 eV too low on average. Works between other compounds, and the distance, are unchecked. About a fifth of the library was added after this comparison: most of its magnets, ordered alloys and semimetals, every crystal of over 24 atoms, and those with Pr, Nd or a noble gas.", "properties": {"work of separation": {"bar": "missed, with an error in a change of 1.18 J/m², against a bar of 0.45 and 1.44 for predicting no change", "least_change_taken_as_resolved": "1.45 J/m²"}, "contact potential": {"bar": "missed, with an error in a change of 0.41 eV, against a bar of 0.30 and 0.82 for predicting no change", "least_change_taken_as_resolved": "0.45 eV"}}}, "warnings": ["Nothing tests how far the two crystals would react in time, or whether this interface could be grown. Other faces, endings or oxygen contents can give very different values."], "substrate": {"formula": "TaSi2", "space_group": "P6_422", "lattice_lengths_A": [4.767, 4.767, 6.553], "face": "(0001)", "cells_in_the_ending": 1, "outer_planes_before_relaxing": "TaSi₂, TaSi₂ at 2.2 Å", "on_the_relaxed_bare_face": "each element's outermost atom lies at a depth of 0.0 Å for Si and 0.2 Å for Ta", "bare_work_function_eV": 4.32}, "film": {"formula": "Ti5Al2C3", "space_group": "R-3m", "lattice_lengths_A": [3.061, 3.061, 48.44], "face": "(0001)", "cells_in_the_ending": 1, "outer_planes_before_relaxing": "Ti, C at 1.1 Å, Ti at 2.4 Å", "on_the_relaxed_bare_face": "each element's outermost atom lies at a depth of 0.0 Å for Ti, 1.0 Å for C and 6.9 Å for Al", "note": "The lattice lengths are the unstrained crystal's, and the bare levels the strained film's.", "bare_work_function_eV": 4.73}, "fit": "7 cells of Ti₅Al₂C₃(0001) on 3 of TaSi₂(0001), with [5-4-10] along [1-100], in 59.0 Å² and 124 atoms; the film is strained by +2.0% and +2.0% in the plane and −1.0% along its normal", "values": {"work_of_separation_J_per_m2": 4.7, "shortest_distance_across_A": 2.51, "contact_potential_eV": 0.42}, "standard_errors": {}, "definitions": {"work_of_separation_J_per_m2": "The energy to part the interface into two relaxed slabs, with the film still strained.", "shortest_distance_across_A": "The shortest distance between an atom of the substrate and one of the film.", "contact_potential_eV": "The film's work function less the substrate's, on the bare faces that join."}, "search": ["the learned potential PET-MAD, with D3's dispersion, relaxed 48 placings of 3 pairs of endings, and has a work of separation of 4.97 J/m² for this one", "TaSi₂ ends, before relaxing and in one cell of its face, in TaSi₂, TaSi₂ at 2.2 Å", "Ti₅Al₂C₃ ends, before relaxing and in one cell of its face, in Ti, C at 1.1 Å, Ti at 2.4 Å"], "other_endings": [], "bonding": "shortest distance across 2.51 Å (Ti–Si, the film's atom first); contacts within 1.17 times their covalent radii and 0.7 Å of both atoms' shortest: Ti–Si 22.0 per nm² at 2.51–2.95 Å, Ti–Ta 10.2 per nm² at 2.74–3.16 Å", "structure": {"cell_A": [[0.0, 8.257, 0.0], [-7.151, -4.129, 0.0], [0.0, 0.0, 40.32]], "symbols": "Ta Si Si Ta Si Si Ta Si Si Ta Si Si Ta Si Si Ta Si Si Ta Si Si Ta Si Si Ta Si Si Ta Si Si Ta Si Si Ta Si Si Ta Si Si Ta Si Si Ta Si Si Ta Si Si Ta Si Si Ta Si Si Al Ti C Ti Al Ti C Ti C Ti Al Ti C Ti Al Ti C Ti C Ti Al Ti C Ti Al Ti C Ti C Ti Al Ti C Ti Al Ti C Ti C Ti Al Ti C Ti Al Ti C Ti C Ti Al Ti C Ti Al Ti C Ti C Ti Al Ti C Ti Al Ti C Ti C Ti", "substrate_atoms": 54, "positions_from_the_learned_potential_A": [[-3.57, 2.06, 6.82], [-6.0, 3.4, 6.71], [-1.16, 0.73, 6.71], [-2.38, 0.0, 8.91], [-2.38, 2.82, 8.92], [-4.77, 1.31, 8.92], [-1.19, 2.06, 11.08], [-3.52, 3.47, 11.08], [-3.63, 0.67, 11.08], [-3.57, 2.06, 13.26], [-6.0, 3.47, 13.28], [-1.14, 0.66, 13.27], [-2.37, -0.02, 15.46], [-2.4, 2.82, 15.43], [-4.74, 1.29, 15.42], [-1.23, 2.14, 17.53], [-3.58, 3.41, 17.79], [-3.57, 0.49, 17.74], [-5.96, -2.06, 6.82], [-1.23, 3.4, 6.71], [-3.54, 4.86, 6.71], [-4.77, 4.13, 8.91], [-4.76, -1.31, 8.92], [-0.0, 1.31, 8.92], [-3.58, 6.19, 11.08], [-5.91, -0.66, 11.08], [-6.01, -3.46, 11.08], [-5.97, -2.06, 13.26], [-1.27, 3.46, 13.24], [-3.53, 4.79, 13.28], [-4.77, 4.13, 15.5], [-4.74, -1.33, 15.38], [-0.02, 1.32, 15.43], [-3.65, 6.08, 17.54], [-5.95, -0.72, 17.39], [-6.1, -3.37, 17.74], [-1.19, 6.19, 6.82], [-3.61, -0.73, 6.71], [-5.93, 0.73, 6.71], [-0.0, 4.13, 8.91], [-7.15, 2.82, 8.92], [-2.38, 5.44, 8.92], [-5.96, 2.06, 11.08], [-1.14, 7.59, 11.08], [-1.24, 4.79, 11.08], [-1.19, 6.19, 13.27], [-3.61, -0.65, 13.25], [-5.88, 0.67, 13.24], [-0.02, 4.15, 15.35], [-0.0, 6.97, 15.46], [-2.36, 5.43, 15.46], [-5.86, 2.05, 17.51], [-1.22, -0.69, 17.83], [-1.03, 4.9, 17.69], [-3.56, 3.44, 33.61], [-3.22, 5.21, 31.4], [-1.86, 4.03, 30.26], [-3.56, 3.44, 29.13], [-3.22, 5.21, 26.89], [-3.56, 3.44, 24.62], [-1.86, 4.03, 23.57], [-3.23, 5.22, 22.3], [-3.56, 3.44, 21.08], [-1.92, 4.01, 19.92], [-5.6, 1.08, 33.61], [-5.26, 2.85, 31.4], [-3.9, 1.67, 30.26], [-5.61, 1.08, 29.13], [-5.27, 2.85, 26.89], [-5.61, 1.08, 24.62], [-3.9, 1.67, 23.58], [-5.28, 2.83, 22.29], [-5.61, 1.07, 20.98], [-3.89, 1.73, 19.93], [-2.53, 0.49, 33.61], [-2.2, 2.26, 31.4], [-0.84, 1.08, 30.26], [-2.54, 0.49, 29.13], [-2.2, 2.26, 26.89], [-2.54, 0.49, 24.62], [-0.83, 1.08, 23.57], [-2.18, 2.26, 22.29], [-2.54, 0.52, 21.05], [-0.79, 1.01, 19.97], [-0.49, 2.85, 33.61], [-0.16, 4.62, 31.4], [-5.95, -0.69, 30.26], [-0.5, 2.85, 29.13], [-0.16, 4.62, 26.89], [-0.5, 2.85, 24.62], [-5.95, -0.69, 23.57], [-0.16, 4.6, 22.27], [-0.48, 2.85, 20.98], [-5.94, -0.7, 19.89], [-4.58, -1.87, 33.61], [-4.24, -0.1, 31.4], [-2.88, -1.28, 30.26], [-4.58, -1.87, 29.13], [-4.24, -0.1, 26.89], [-4.59, -1.87, 24.62], [-2.89, -1.28, 23.57], [-4.26, -0.09, 22.28], [-4.59, -1.86, 21.0], [-2.86, -1.21, 19.99], [-1.51, 5.8, 33.61], [-1.18, 7.57, 31.4], [-6.97, 2.26, 30.26], [-1.52, 5.8, 29.13], [-1.18, 7.57, 26.89], [-1.52, 5.8, 24.62], [-6.97, 2.25, 23.57], [-1.18, 7.57, 22.3], [-1.55, 5.78, 21.03], [-7.05, 2.25, 19.96], [-6.62, 4.03, 33.61], [-6.29, -2.46, 31.4], [-4.92, 4.62, 30.26], [-6.63, 4.03, 29.13], [-6.29, -2.46, 26.89], [-6.63, 4.03, 24.62], [-4.93, 4.62, 23.58], [-6.27, -2.45, 22.28], [-6.6, 4.0, 21.04], [-4.87, 4.58, 19.97]], "relaxed_positions_A": [[-3.57, 2.06, 6.82], [-6.0, 3.4, 6.71], [-1.16, 0.73, 6.71], [-2.38, 0.0, 8.91], [-2.38, 2.82, 8.92], [-4.77, 1.31, 8.92], [-1.19, 2.06, 11.08], [-3.52, 3.47, 11.08], [-3.63, 0.67, 11.08], [-3.58, 2.07, 13.26], [-6.01, 3.47, 13.3], [-1.14, 0.66, 13.28], [-2.38, -0.01, 15.5], [-2.39, 2.82, 15.45], [-4.76, 1.28, 15.44], [-1.22, 2.16, 17.57], [-3.58, 3.41, 17.84], [-3.59, 0.52, 17.8], [-5.96, -2.06, 6.82], [-1.23, 3.4, 6.71], [-3.54, 4.86, 6.71], [-4.77, 4.13, 8.91], [-4.76, -1.31, 8.92], [-0.0, 1.31, 8.92], [-3.58, 6.19, 11.08], [-5.91, -0.66, 11.08], [-6.01, -3.46, 11.08], [-5.96, -2.07, 13.26], [-1.27, 3.46, 13.26], [-3.53, 4.79, 13.3], [-4.78, 4.13, 15.52], [-4.74, -1.31, 15.42], [-0.02, 1.32, 15.46], [-3.64, 6.09, 17.58], [-5.95, -0.72, 17.47], [-6.09, -3.38, 17.8], [-1.19, 6.19, 6.82], [-3.61, -0.73, 6.71], [-5.93, 0.73, 6.71], [-0.0, 4.13, 8.91], [-7.15, 2.82, 8.92], [-2.38, 5.44, 8.92], [-5.96, 2.06, 11.08], [-1.14, 7.59, 11.08], [-1.24, 4.79, 11.08], [-1.2, 6.19, 13.27], [-3.62, -0.66, 13.27], [-5.89, 0.66, 13.26], [-0.02, 4.14, 15.39], [-0.0, 6.96, 15.49], [-2.36, 5.42, 15.49], [-5.85, 2.06, 17.55], [-1.24, -0.67, 17.88], [-1.01, 4.9, 17.75], [-3.55, 3.45, 33.7], [-3.21, 5.21, 31.49], [-1.85, 4.03, 30.35], [-3.55, 3.44, 29.22], [-3.21, 5.21, 26.99], [-3.56, 3.44, 24.71], [-1.85, 4.03, 23.65], [-3.22, 5.21, 22.38], [-3.56, 3.44, 21.14], [-1.92, 4.0, 19.98], [-5.59, 1.09, 33.7], [-5.26, 2.86, 31.49], [-3.89, 1.68, 30.35], [-5.6, 1.09, 29.22], [-5.26, 2.85, 26.99], [-5.6, 1.08, 24.71], [-3.89, 1.67, 23.66], [-5.26, 2.84, 22.37], [-5.6, 1.08, 21.07], [-3.89, 1.73, 20.01], [-2.53, 0.5, 33.7], [-2.19, 2.27, 31.49], [-0.83, 1.09, 30.35], [-2.53, 0.5, 29.22], [-2.19, 2.26, 26.99], [-2.53, 0.49, 24.71], [-0.83, 1.08, 23.66], [-2.18, 2.26, 22.37], [-2.53, 0.52, 21.12], [-0.81, 1.03, 20.05], [-0.48, 2.86, 33.7], [-0.15, 4.62, 31.49], [-5.94, -0.68, 30.35], [-0.49, 2.85, 29.22], [-0.15, 4.62, 26.99], [-0.49, 2.85, 24.71], [-5.94, -0.69, 23.65], [-0.16, 4.6, 22.35], [-0.49, 2.85, 21.07], [-5.94, -0.7, 19.98], [-4.57, -1.86, 33.7], [-4.23, -0.09, 31.49], [-2.87, -1.27, 30.35], [-4.58, -1.86, 29.22], [-4.24, -0.09, 26.99], [-4.58, -1.86, 24.71], [-2.87, -1.27, 23.66], [-4.25, -0.09, 22.36], [-4.58, -1.86, 21.09], [-2.86, -1.23, 20.06], [-1.5, 5.81, 33.7], [-1.17, 7.57, 31.49], [-6.96, 2.27, 30.35], [-1.51, 5.8, 29.22], [-1.17, 7.57, 26.99], [-1.51, 5.8, 24.71], [-6.96, 2.25, 23.66], [-1.17, 7.57, 22.39], [-1.53, 5.79, 21.1], [-7.02, 2.26, 20.02], [-6.61, 4.04, 33.7], [-6.28, -2.45, 31.49], [-4.91, 4.62, 30.35], [-6.62, 4.03, 29.22], [-6.28, -2.45, 26.99], [-6.62, 4.03, 24.71], [-4.92, 4.62, 23.66], [-6.27, -2.45, 22.36], [-6.61, 4.01, 21.11], [-4.87, 4.59, 20.04]], "largest_force_eV_per_A": 0.02}, "run_times": ["structure search with the learned potential PET-MAD and D3 (124 atoms): 219 s on 16 vCPUs (AMD EPYC).", "r²SCAN+rVV10 relaxation of a slab in our DFT code, 3 runs (54 to 124 atoms): 69 to 173 s each on 16 vCPUs (Intel Xeon).", "r²SCAN+rVV10 single point of a slab in our DFT code, 3 runs (54 to 124 atoms): 68 to 544 s each on 16 vCPUs (Intel Xeon)."]}